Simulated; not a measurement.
{"formula": "Ga3PTe3", "space_group": "Cm", "property": "electric field gradients and quadrupole couplings", "method": {"name": "r²SCAN+rVV10", "program": "dft", "known_error": "In our tests on 74 crystals, 83 quadrupole couplings of various elements lay typically 10% from the measured ones, and within 25% four times in five, though small ones can be far off."}, "notes": ["The gradients are for atoms at rest. Vzz is the tensor's principal value of largest size. A coupling is the size of eQVzz/h, for the isotope's tabulated quadrupole moment Q (Stone, IAEA, INDC(NDS)-0833, 2021). A site's number counts its element's sites in the structure's order.", "Spin–orbit coupling is left out, which can move the gradients at and beside Te. In our tests it moved some heavy elements' by next to nothing, and Bi's in Bi₂Se₃ by over half."], "caution": "The crystal's structure or ground state is in some doubt; see the notes after the results.", "structure": {"cell": {"a": 13.499, "b": 4.046, "c": 7.1, "beta": 99.13}, "sites": [["Ga", "2a", 0, 0, 0], ["Ga", "2a", 0.2455, 0, 0.7589], ["Ga", "2a", 0.4991, 0, 0.5454], ["P", "2a", 0.0657, 0, 0.7087], ["Te", "2a", 0.3092, 0, 0.4418], ["Te", "2a", 0.5778, 0, 0.2153], ["Te", "2a", 0.8051, 0, 0.9905]], "relaxed_in": "r²SCAN+rVV10", "starting_structure": "a calculated one, made by putting other elements into a structure from the Materials Project or the Crystallography Open Database and relaxing it with the learned potential PET-OMat"}, "values": {"sites": {"Ga1": {"Vzz_1e21_V_per_m2": -4.04, "asymmetry": 0.45, "Vzz_axis": "towards a neighbouring P", "isotope": "69Ga", "quadrupole_coupling_size_MHz": 16.7, "highest_NQR_line_MHz": 8.64}, "Ga2": {"Vzz_1e21_V_per_m2": -4.19, "asymmetry": 0.59, "Vzz_axis": "at 53° to its shortest bond (to P)", "isotope": "69Ga", "quadrupole_coupling_size_MHz": 17.3, "highest_NQR_line_MHz": 9.15}, "Ga3": {"Vzz_1e21_V_per_m2": 6.12, "asymmetry": 0.4, "Vzz_axis": "towards a neighbouring Te", "isotope": "69Ga", "quadrupole_coupling_size_MHz": 25.3, "highest_NQR_line_MHz": 13.0}, "P": {"Vzz_1e21_V_per_m2": -0.99, "asymmetry": 0.36}, "Te1": {"Vzz_1e21_V_per_m2": -56.9, "asymmetry": 0.39}, "Te2": {"Vzz_1e21_V_per_m2": -28.0, "asymmetry": 0.16}, "Te3": {"Vzz_1e21_V_per_m2": -23.1, "asymmetry": 0.51}}}, "ground_state": {"method": "r²SCAN+rVV10", "program": "dft", "energy_above_hull_meV_per_atom": 43, "magnetic_order": "none"}, "notes_on_the_results": {"notes": ["By Löwdin's projections, Ga1's p orbital along the axis of Vzz holds 0.65 electrons, and the two across it 0.62 each on average; Ga2's p orbital along the axis of Vzz holds 0.67 electrons, and the two across it 0.63 each on average; Ga3's p orbital along the axis of Vzz holds 0.57 electrons, and the two across it 0.64 each on average. These counts move charge from anions to cations, so they compare only between sites with like neighbours, and to about 0.03 electron. In our tests an imbalance of under 0.2 electron followed the gradient poorly.", "The remaining notes are on the crystal's structure and ground state.", "Another structure of this formula, one built by analogy in space group Pmn2_1, lies 9 meV per atom below the crystal.", "In r²SCAN+rVV10, a gap as narrow as this crystal's is often half the real one, or less."]}, "run_times": {"this_property": ["r²SCAN+rVV10 single point with electric field gradients, 2 runs (7 atoms): 26 s (1,024 k-points) and 41 s (2,000 k-points) on 16 vCPUs (AMD EPYC).", "r²SCAN+rVV10 single point (7 atoms, 432 k-points): 26 s on 16 vCPUs (AMD EPYC).", "Together these used 25 vCPU-minutes."]}}